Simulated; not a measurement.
{"formula": "AuGaO2", "space_group": "R-3m", "property": "lattice thermal conductivity", "of": {"temperature_K": 600}, "method": {"name": "the phonons' Boltzmann equation with three-phonon, four-phonon and isotope scattering, and wave-like tunnelling between branches, on forces from r²SCAN", "program": "The DFT code, phono3py 4.13 and FourPhonon 1.3, with our own scripts for the force constants", "known_error": "In our test of r²SCAN near 300 K on 44 crystals that are bonded in three dimensions, it lay typically 13% above single crystals' measured values and 50% above polycrystals', and one in ten was off by a factor of 2."}, "notes": ["The crystal is taken as perfectly ordered, and any mixing of its elements on one kind of site, as in a solid solution, would usually lower the conductivity, and greatly if their masses differ widely.", "The conductivity is a mean over directions, for the perfect lattice as it is at 0 K, whether or not that survives to this temperature.", "The force constants were fitted to the forces in 108 randomly displaced supercells, without the long-range forces of Born charges, for which the crystal's gap in r²SCAN is too narrow.", "The strongest bonds set the cubic forces' share, which says little of a loosely held atom.", "The carriers' medians are weighted by the heat that each mode carries, and that of the free path needn't be the product of the other two. These medians follow whichever modes still carry the heat, so more scattering can raise them.", "Branches are counted from the lowest at each wavevector.", "The phonons' mesh has 3,969 wavevectors, and a listed mode's share of the heat is that of all its equivalent wavevectors together. The modes nearest Γ also stand for the longer waves that the mesh misses, so their shares, and those of the lowest frequencies, depend on the mesh. The four-phonon rates are sampled at random, so the lifetime and share of a mode that is scattered mostly that way can be far off.", "Tunnelling between branches is in the conductivity, and is left out of the shares of the heat and of the medians.", "Wavevectors q are in the reciprocal axes of the conventional cell.", "The values leave out spin–orbit coupling."], "caution": "The crystal's structure or ground state is in some doubt; see the notes after the results.", "structure": {"cell": {"a": 3.003, "c": 18.48}, "sites": [["Au", "3a", 0, 0, 0], ["Ga", "3b", 0, 0, 0.5], ["O", "6c", 0, 0, 0.1132]], "relaxed_in": "r²SCAN", "starting_structure": "a calculated one from the Open Quantum Materials Database"}, "values": {"conductivity_W_per_m_K": 9.6, "conductivity_by_axis_W_per_m_K": {"a": 8.7, "b": 8.7, "c": 12}, "isotopically_pure_conductivity_W_per_m_K": 9.7, "conductivity_in_100_nm_grains_W_per_m_K": 6.8, "frequency_below_which_heat_is_carried_in_100_nm_grains_cm-1": {"50%": 100, "90%": 300}, "percent_of_heat_by_the_lowest_three_branches_in_100_nm_grains": 54, "lattice_thermal_diffusivity_mm2_per_s": 3.0, "isochoric_heat_capacity_MJ_per_m3_K": 3.23, "heat_carriers": {"median_free_path_nm": 22, "median_speed_km_per_s": 2.8, "median_lifetime_ps": 8.5, "percent_of_heat_capacity_that_carries_half_the_heat": 2.0}, "frequency_below_which_heat_is_carried_cm-1": {"50%": 79, "90%": 249}, "percent_of_heat_by_frequency_cm-1": {"0 to 50": 33, "50 to 100": 30, "100 to 150": 15, "150 to 200": 8, "200 to 250": 5, "250 to 300": 3, "300 to 350": 1, "350 to 400": 1, "over 400": 4}, "percent_of_heat_by_branch": {"1": 19, "2": 20, "3": 26, "4": 9, "5": 15, "6": 6, "7 to 12": 6}, "modes_that_carry_the_most_heat": [{"branch": 1, "at": "q = (1/21, 0, 0)", "equivalent_wavevectors": 6, "frequency_cm-1": 10, "speed_km_per_s": 1.7, "lifetime_ps": 470, "percent_of_heat": 3.3}, {"branch": 3, "at": "q = (0, 0, 1/3)", "equivalent_wavevectors": 2, "frequency_cm-1": 39, "speed_km_per_s": 6.5, "lifetime_ps": 74, "percent_of_heat": 2.8}, {"branch": 3, "at": "q = (1/21, 0, 1/3)", "equivalent_wavevectors": 6, "frequency_cm-1": 44, "speed_km_per_s": 5.5, "lifetime_ps": 39, "percent_of_heat": 2.6}, {"branch": 3, "at": "q = (0, 1/21, 1/3)", "equivalent_wavevectors": 6, "frequency_cm-1": 43, "speed_km_per_s": 5.6, "lifetime_ps": 32, "percent_of_heat": 2.2}, {"branch": 1, "at": "q = (0, 0, 1/3)", "equivalent_wavevectors": 2, "frequency_cm-1": 11, "speed_km_per_s": 1.8, "lifetime_ps": 580, "percent_of_heat": 1.7}, {"branch": 2, "at": "q = (0, 0, 1/3)", "equivalent_wavevectors": 2, "frequency_cm-1": 11, "speed_km_per_s": 1.8, "lifetime_ps": 580, "percent_of_heat": 1.7}, {"branch": 3, "at": "q = (1/21, 0, 0)", "equivalent_wavevectors": 6, "frequency_cm-1": 30, "speed_km_per_s": 4.4, "lifetime_ps": 25, "percent_of_heat": 1.2}, {"branch": 3, "at": "q = (1/21, 1/21, 2/3)", "equivalent_wavevectors": 12, "frequency_cm-1": 81, "speed_km_per_s": 5.1, "lifetime_ps": 13, "percent_of_heat": 1.1}], "heat_capacity_weighted_anharmonic_linewidth_percent_of_frequency": 3.3, "cubic_forces_at_classical_thermal_displacements_percent_of_harmonic": 23, "four_phonon_percent_of_heat_carrying_phonons_scattering": 18, "tunnelling_percent_of_conductivity": 3}, "ground_state": {"method": "r²SCAN", "program": "dft", "energy_above_hull_meV_per_atom": 3, "magnetic_order": "none"}, "notes_on_the_results": {"notes": ["The conductivity would be 38% higher without four-phonon scattering, and 1% lower in the relaxation-time approximation. The rise without four-phonon scattering is more than those collisions' share suggests, partly since it rests on modes with little other scattering, which are sampled coarsely.", "Our own correction for the longest sound waves, which phono3py's mesh samples poorly, gives 8% of the conductivity.", "The grains' walls are taken to scatter every phonon. The conductivity in grains includes 0.25 W/(m K) of tunnelling, which was calculated again with the walls' scattering added to the modes' widths.", "By the fitted force constants, the lowest optical mode at Γ is 99 cm⁻¹, moving the atoms mostly perpendicular to c, with 53% of its kinetic energy on Ga, 34% on Au and 13% on O; and the lowest mode of the waves that double the cell, at q = (0, 0, 3/2), is 52 cm⁻¹, moving the atoms mostly perpendicular to c, with 72% of its kinetic energy on Ga and 28% on O. A mode can be low because its atoms are heavy, so these shares needn't show which atom is held most loosely.", "A separate calculation of its harmonic spectrum, by frozen waves, found no imaginary mode at its own wavevectors.", "The remaining notes are on the crystal's structure and ground state.", "In r²SCAN, a gap as narrow as this crystal's is often half the real one, or less."]}, "run_times": {"this_property": ["Drawing of randomly displaced supercells: 1 s on 4 vCPUs (AMD EPYC).", "r²SCAN single point, 86 runs: from 7 s (20 atoms, 72 k-points) to 36 s (32 atoms, 140 k-points) on 16 vCPUs (AMD EPYC), summing to 20 min.", "r²SCAN single point, 26 runs: from 15 s (16 atoms, 4×4×4 k-mesh) to 28 s (20 atoms, 60 k-points) on 4 vCPUs (AMD EPYC), summing to 9.3 min.", "phono3py and FourPhonon, phonon Boltzmann transport with three-phonon scattering and randomly sampled four-phonon processes, after a fit of force constants to given forces (4 atoms, 3,969 three-phonon q-points): 4.5 min on 16 vCPUs (AMD EPYC).", "Together these used 7.2 vCPU-hours."]}}